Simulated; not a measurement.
{"formula": "MgMnGa2", "space_group": "P4/mmm", "property": "plasma frequency and Fermi velocity", "method": {"name": "r²SCAN", "program": "The DFT code and BoltzTraP2 26.3.1", "known_error": "In our tests on 28 metals, its plasma frequencies missed the measured ones by 13% in the median and were mostly too high, most of all in the magnets Fe and FeSn, at 1.7 and 2.6 times the measured."}, "notes": ["BoltzTraP2 interpolated the bands from 150 irreducible k-points. The sums over the Fermi surface are at 300 K, without spin–orbit coupling. The plasma frequency is Drude's, unscreened. All electrons are taken to have one mean free path λ, which isn't calculated. Correlations that make electrons heavier are left out.", "These are the figures of the magnetic order that is given, and can change much with that order.", "The remaining notes are on the crystal's structure and ground state.", "r²SCAN can give a metal moments that are too large, or that the real one lacks, and can choose the wrong order."], "structure": {"cell": {"a": 4.087, "c": 3.878}, "sites": [["Mg", "1a", 0, 0, 0], ["Mn", "1c", 0.5, 0.5, 0], ["Ga", "2e", 0, 0.5, 0.5]], "relaxed_in": "r²SCAN", "starting_structure": "a calculated one from the Alexandria database"}, "values": {"plasma_frequency_eV": 5.52, "rms_fermi_velocity_1e5_m_per_s": 8.46, "resistivity_times_mean_free_path_1e-16_ohm_m2": 14.5, "lowest_plasma_frequency_eV": 5.42, "highest_plasma_frequency_eV": 5.73, "resistivity_times_mean_free_path_along_best_axis_1e-16_ohm_m2": 13.9, "resistivity_times_mean_free_path_along_worst_axis_1e-16_ohm_m2": 14.8}, "ground_state": {"method": "r²SCAN", "program": "dft", "energy_above_hull_meV_per_atom": 51, "magnetic_order": "antiferromagnetic"}, "notes_on_the_results": {"notes": ["The plasma frequency is 5.42 eV in the ab plane and 5.73 along c, with a root mean square of 5.52. On their own k-mesh, these sums have 0.26 states per eV and atom at the Fermi level.", "The resistivity times λ is 14.8 × 10⁻¹⁶ Ω m² in the ab plane and 13.9 along c, with a harmonic mean of 14.5."]}, "run_times": {"this_property": ["r²SCAN single point with band energies, 3 runs (8 atoms, 9×9×9 k-mesh, spin-polarised): from 8 s (bands at 59 k-points) to 17 s (bands at 150 k-points) on 16 vCPUs (Intel Xeon), summing to 41 s.", "BoltzTraP2, band interpolation and Boltzmann transport, 2 runs (8 atoms, 12 bands): 25 s (150 irreducible k-points) and 26 s (59 irreducible k-points) on 4 vCPUs (Intel Xeon).", "Together these used 14 vCPU-minutes."]}}